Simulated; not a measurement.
{"series": "The residual resistivity of TaSi2 (C40) with vacancies on sites of Ta", "what_changes": "their number", "about": "These values are gathered from the members' own records, and the series may have further members that aren't given here. A pair of members is compared in the methods that have both. The methods disagree on it if two put it in opposite orders, each by more than any stated margin, and it's otherwise too close to tell if one is within that margin. Signs are counted likewise. A percentage is null where the mean size is within the margin. Agreement between methods doesn't show that they're right.", "quantities": [{"quantity": "the residual resistivity, in µΩ·cm", "methods_and_checks": ["The Kubo–Greenwood formula on plane-wave DFT in VASP, with our own extrapolation from an added scattering rate η to none, in three random supercells of about 200 sites, with their atoms at rest after relaxations by a learned potential and then PBEsol. The cells' scatter leaves a value unsure by several per cent or more, in all the methods alike, so close members' order is unsure. We didn't calculate whether a crystal would hold so much disorder. We compared about 680 of our results with about 3 defects for each 100 sites, in PBEsol, with the dilute limit by another method and program, which they needn't match exactly. In hosts with ample carriers, about 530 defects with no spin gave a median of 0.99 times that limit, with four fifths between 0.78 and 1.22 times, and all between 0.3 and 2.5. Another 70 weak scatterers, whose limit is under 5 µΩ·cm, gave 0.8 to 2.3 times, and 34 that were run with spin 0.2 to 1.9. In semimetals and other hosts with few carriers, 46 gave 0.1 to 3.3 times. That leaves out the cases that we call unresolved and ten whose guests lay in another place, and no larger amount was compared. The functionals share these errors, so their spread is no bound on them. This method narrowly passed its lab check on crystals. r²SCAN (or PBEsol, for three with moments) was off by a factor of 1.32 on average, where our limit for passing is 1.35, against the measured residual resistivities of 21 crystals with 2 to 26% of vacancies or solutes. It gave 0.6 to 1.3 times the measured value, but 3.5 times for one nitride whose perfect crystal is unstable. It put in the right order all ten pairs that differ only in amount, and whose measured values differ by over 20%. None had interstitials or exchanged atoms, and none was of NiAl, TiN, Ru, Mo, Rh or Ir."], "members": [{"member": "3.2 for each 100 of all its sites, which is 10% of its Ta sites", "r²SCAN": 141.0, "PBEsol": 144.0, "LDA": 145.0}, {"member": "5.8 for each 100 of all its sites, which is 17% of its Ta sites", "r²SCAN": 182.0, "PBEsol": 181.0, "LDA": 182.0}, {"member": "12.2 for each 100 of all its sites, which is 37% of its Ta sites", "r²SCAN": 187.0, "PBEsol": 180.0, "LDA": 180.0}], "agreement": {"margin": 2.0, "all methods": {"on_each_member's_sign": {"agree": 3, "disagree": 0}, "on_each_pair's_order": {"agree": 2, "disagree": 0, "too_close_to_tell": 1}}, "PBEsol against r²SCAN": {"on_each_member's_sign": {"agree": 3, "disagree": 0}, "on_each_pair's_order": {"agree": 2, "disagree": 0, "too_close_to_tell": 1}, "mean_difference": -1.67, "mean_absolute_difference_as_percent_of_the_mean_size": 2.2, "mean_absolute_difference_in_changes_between_members_as_percent_of_their_mean_size": 21.7}, "LDA against r²SCAN": {"on_each_member's_sign": {"agree": 3, "disagree": 0}, "on_each_pair's_order": {"agree": 2, "disagree": 0, "too_close_to_tell": 1}, "mean_difference": -1.0, "mean_absolute_difference_as_percent_of_the_mean_size": 2.2, "mean_absolute_difference_in_changes_between_members_as_percent_of_their_mean_size": 23.9}}}]}